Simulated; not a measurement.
{"film": "amorphous Ga₂O₃", "defect": "one H in an oxygen vacancy", "series": "Single H atoms in oxygen vacancies in amorphous Ga₂O₃, from site to site", "method": "Plane-wave PAW DFT in our DFT code, at the one k-point (¼, ¼, ¼) and at the film's own fixed lattice. r²SCAN found the structures, with the middle of a smooth cutoff at 330 eV in the searches and then at 540 eV. HSE06, DD-PBE0 and HISS are single points at those structures, at 510 eV. DD-PBE0 has 1/ε∞ = 0.307 of exact exchange, by the film's calculated ε∞, and HISS is a double range-separated hybrid. An even number of electrons was relaxed without spin, and then tested for a lower magnetic state in r²SCAN, but in the hybrids only at saddles with a narrow gap. \"HSE06, relaxed\" is no single point, but has each structure converged again in HSE06. At each charge DFT relaxed starting structures about the site, and for a full shell that stayed there a learned potential proposed more. The lowest form at the site was taken, which needn't be the lowest in the cell. Where hops were searched, it then settled, step by step, into any lower minimum that it reaches with its electrons kept, either over less than 0.2 eV or, if that minimum is no hop away, by a way no higher than its lowest hop. Values are for the settled form unless they say otherwise. Only forms with the H on metal were searched, and a hydroxyl beside trapped electrons may lie lower. Further electrons count as the defect's if a metal within 4.2 Å of the H has a good share of them, so their trap may be a new bond beside it. Some starts at −1 moved metals or an O by 1 to 3 Å to make room for one, and how fast such a form arises is unknown. The learned potential followed up only the first round of those starts, and only where that gave a new or lower form. A formation energy has the Fermi level at the conduction edge, counts O from ½O₂ and H from ½H₂ at rest, and has Kumagai and Oba's correction for a charge's images. A level (q/q′) is the Fermi level at which those charges tie. Levels are counted from the same method's conduction edge in the perfect cell, with its atoms at rest, so a negative one is in the gap and a positive one in the band. That edge is at Γ, from a 2×2×2 mesh. Electrons that spread over more than a quarter of the atoms are the band's, and give no value. Atoms' shares and charges, lengths and harmonic wavenumbers are r²SCAN's. A free energy adds the ideal gas and three modes for each atom that comes or goes, and no other change in the film's vibrations or edges. To see whether the glass itself had relaxed, each full shell's form was undone, with any missing O put back in the best of up to 25 holes. A form one hop away wasn't, and may include such a gain. It's the end of one of the lowest few hops, and others may end lower. In, Ga and Zn count as bonded to O within 2.65, 2.35 and 2.5 Å, and to H within 2.45, 2.2 and 2.25. A bond to O is broken or made if it passes that by 0.15 Å on both sides. Coordinates are in Å from the O, the vacant site, the H or the middle of two H.", "film's_making": "The film is modelled by 8 cubic, periodic and stoichiometric cells of 180 atoms, with no surface and no hydrogen of their own. A learned potential cooled each from a melt, at 10 K/ps from 1,900 to 700 K, at no pressure. r²SCAN relaxed the cells to zero pressure, though a cube keeps a shear stress of about 1 GPa, and aged them: it put a vacancy (neutral, and +2) or a proton at each O, or a hydride beside each metal atom, relaxed, undid that and relaxed again, and kept any form that was over 0.04 eV lower with no O–O or metal–metal bond. A wider search can still find lower ones. A sputtered or ALD film isn't made so, and its structure may differ.", "known_errors": "At 34 sites r²SCAN's search was repeated with twice the effort and another seed. Of their 60 forms, 49 kept their energy within 0.05 eV. Seven came out lower, by up to 0.4 eV (about 30% of r²SCAN's gap), and four higher, by up to 0.75. Forms in five compositions were relaxed again in cells eight times as large, in r²SCAN at the lower cutoff and with no new search. Some bare vacancies then gave their electrons to the band, and fell by 0.4 to 1.5 eV (30% of r²SCAN's gap or more), so the small cell can hold forms that a film wouldn't. They were all three neutral ones whose filled level lay within 0.3 eV of the conduction edge, three of 13 from there to 0.7, and seven of nine at +1 within 0.6, but none of 13 deeper forms. With electrons kept at the defect, 39 levels moved by 0.05 eV (root mean square; 4% of that gap), and 81 formation energies by 0.06, but 20 others, in which more than five atoms move over 0.5 Å, by 0.18 (15%). At the same structures, 16 r²SCAN levels differed in VASP by 0.04 eV, and 40 formation energies by 0.07 (root mean squares; 3 and 5% of the gap). From each method's conduction edge, 29 levels lay on average 0.57 eV higher in r²SCAN than in the RPA with G₀W₀'s edge, and 0.40 higher in HSE06 (19 and 14% of G₀W₀'s gap). DD-PBE0's and HISS's differed from the RPA's by 2 and 5% of it (root mean squares), though their gaps are 17% wider. Those tests were made before starts that rearrange the film were added at −1. With about twice the starts, that form's energy then stayed within 0.05 eV at 11 of 16 sites, fell at two, by up to 0.7 eV (about half of r²SCAN's gap), and rose at three, by up to 0.5. In cells eight times as large, 20 forms with two electrons trapped beside one H were relaxed again too. Five of the nine whose filled level lay over r²SCAN's conduction edge or within 0.3 eV of it gave them to the band, but none of 11 deeper ones. With their electrons kept, their levels moved by 0.05 eV (root mean square; 3% of r²SCAN's gap). ", "lab_check": "We found no measured thermodynamic level or formation energy of this defect in an amorphous film, so those and their trends with composition are unchecked. In crystalline ZnO, r²SCAN makes H on an O site a shallow donor, as is observed. Five of hydrogen's harmonic wavenumbers in crystalline ZnO and In₂O₃ were 5.3% from measured ones in r²SCAN (root mean square, with the stretches' anharmonicity taken out), which just misses our bar of 5%. This defect's two were 8% low and 5% high. HSE06's gap of amorphous InGaZnO₄ is 21% under measured ones, and DD-PBE0's and HISS's are 8 to 9% over.", "cell": {"atoms": "Ga72 O108", "side_Å": 12.8, "film's_density_g/cm³": 5.26}, "site": "cell 7, site 166 (Ga3), an O that was chosen at random, apart from its cell's others", "that_O_in_the_perfect_film": {"its_metals_(and_how_many_O_each_has)": "Ga at 1.82 Å (4 O), Ga at 1.84 Å (4 O), Ga at 1.89 Å (5 O)", "Bader_charge_e": -1.33, "electron's_potential_energy_over_the_mean_at_O_eV": -0.24, "atoms_within_3.5_Å_xyz": "O 0.00 0.00 0.00; Ga 0.66 -0.12 1.69; Ga -1.74 0.59 -0.15; Ga 0.96 -0.38 -1.58; O -0.16 1.22 -2.25; O 1.54 -2.07 -0.88; O -2.45 -0.29 1.29; O 2.44 -0.40 1.47; O -2.30 -0.15 -1.75; O -0.22 -1.44 2.57; O 0.68 1.58 2.42; O 2.42 0.85 -1.64; O -1.62 -2.66 0.20; Ga 0.06 -3.12 -0.36; O -2.12 2.43 -0.12; Ga 1.30 2.33 -2.07; Ga -1.94 -2.09 1.97"}, "cell's_gap_eV": {"r²SCAN": 2.29, "HSE06": 3.44, "DD-PBE0": 4.74, "HISS": 4.49, "HSE06, relaxed": 3.46}, "calculated_static_permittivity_in_the_correction": 11.1, "charges": [{"charge": "+1", "starting_structures": "25", "hydrogen_is": "H on metal", "hydrogen": [{"nearest_O_Å": 2.485, "its_metals": "Ga at 1.68 Å (3 O), Ga at 1.71 Å (3 O)", "Bader_charge_e": -0.49}], "from_the_chosen_site_Å": 0.45, "film's_change": {"furthest_move": "O by 0.38 Å", "bonds_made": "1 Ga–O"}, "atoms_within_3.5_Å_xyz": "H 0.00 0.00 0.00; Ga 0.73 -0.29 1.49; Ga -1.64 0.31 -0.37; O 0.04 0.74 -2.37; Ga 1.24 -0.74 -2.13; O -2.38 -0.62 1.00; O 2.46 -0.68 1.08; O 0.82 1.34 2.30; O -0.13 -1.68 2.27; O -1.97 2.14 -0.42; O -2.13 -0.47 -1.97; O 1.60 -2.30 -1.21; O -1.48 -2.90 -0.13; O 2.61 0.54 -1.97; Ga 1.45 2.01 -2.37; Ga -1.84 -2.41 1.67", "H's_wavenumbers_cm⁻¹": [1690, 1084, 616], "formation_energy_eV": {"r²SCAN": 4.63, "HSE06": 4.78, "DD-PBE0": 5.42, "HISS": 5.59, "HSE06, relaxed": 4.8}, "of_which_the_images'_correction_in_r²SCAN_eV": 0.13, "a_lower_form_one_hop_away": {"hop": "from H on metal to a hydroxyl", "barrier_in_r²SCAN_eV": 1.03, "formation_energy_eV": {"r²SCAN": 4.11, "HSE06": 4.23, "DD-PBE0": 4.91, "HISS": 5.13, "HSE06, relaxed": 4.25}}, "to_add_for_a_free_energy_eV": {"for its O, against 0.2 bar of O₂": {"100 °C": -0.41}, "for its H, against 0.05 bar of H₂": {"100 °C": 0.33, "250 °C": 0.45}, "note": "Those two gases can't be in equilibrium together. In H₂, water sets a far lower potential for O, which wasn't calculated."}}, {"charge": "0", "starting_structures": "11, of which 6 gave electrons to the conduction band", "hydrogen_is": "H on metal", "hydrogen": [{"nearest_O_Å": 2.419, "its_metals": "Ga at 1.69 Å (4 O), Ga at 1.93 Å (3 O), Ga at 2.06 Å (3 O)", "Bader_charge_e": -0.44}], "trapped_electrons": {"of_the_highest_filled_level": "Ga with 3 O has 17% (and gains 0.35 e), Ga with 3 O has 16% (and gains 0.39 e), Ga with 4 O has 7% (and gains 0.20 e)", "closest_of_those_metals": "Ga–Ga at 2.71 Å, against 3.11 in the perfect film"}, "from_the_chosen_site_Å": 0.5, "film's_change": {"furthest_move": "Ga by 0.32 Å", "bonds_made": "1 Ga–O"}, "trapped_electrons'_Kohn–Sham_level_eV": {"r²SCAN": -0.56, "HSE06": -1.2, "DD-PBE0": -2.33, "HISS": -1.85, "HSE06, relaxed": -1.17}, "formation_energy_eV": {"r²SCAN": 5.39, "HSE06": 5.39, "DD-PBE0": 5.55, "HISS": 5.95, "HSE06, relaxed": 5.39}}, {"charge": "−1", "starting_structures": "60, of which 17 gave electrons to the conduction band, 3 trapped their charge elsewhere in the film and 5 went to another place or bonding", "hydrogen_is": "H on metal", "hydrogen": [{"nearest_O_Å": 2.346, "its_metals": "Ga at 1.59 Å (4 O), Ga at 2.01 Å (4 O)", "Bader_charge_e": -0.46}], "trapped_electrons": {"of_the_highest_filled_level": "Ga with 3 O has 20% (and gains 0.71 e), Ga with 3 O has 17% (and gains 0.54 e)", "closest_of_those_metals": "Ga–Ga at 2.45 Å, against 3.11 in the perfect film"}, "from_the_chosen_site_Å": 1.61, "film's_change": {"furthest_move": "Ga by 0.45 Å", "bonds_made": "1 Ga–O"}, "atoms_within_3.5_Å_xyz": "H 0.00 0.00 0.00; Ga 1.33 0.58 -0.64; Ga 0.44 -1.86 0.63; O 2.10 -1.03 0.17; O -1.27 -1.55 1.27; O -1.99 1.17 -0.54; Ga -1.19 1.79 1.08; O 0.20 2.31 -1.07; O -0.09 -2.35 -1.15; O 1.22 -0.06 -2.41; Ga -0.29 -1.13 -2.67; Ga 0.73 1.33 2.53; Ga -1.26 2.10 -2.23; O -2.32 0.79 2.25; O 2.74 1.91 -0.59; Ga -3.39 0.01 -0.68", "H's_wavenumbers_cm⁻¹": [1827, 1107, 601], "trapped_electrons'_Kohn–Sham_level_eV": {"r²SCAN": -1.19, "HSE06": -1.95, "DD-PBE0": -3.1, "HISS": -2.64, "HSE06, relaxed": -1.96}, "formation_energy_eV": {"r²SCAN": 4.84, "HSE06": 4.51, "DD-PBE0": 4.13, "HISS": 4.66, "HSE06, relaxed": 4.48}, "of_which_the_images'_correction_in_r²SCAN_eV": 0.12, "to_add_for_a_free_energy_eV": {"for its O, against 0.2 bar of O₂": {"100 °C": -0.41}, "for its H, against 0.05 bar of H₂": {"100 °C": 0.33}, "note": "Those two gases can't be in equilibrium together. In H₂, water sets a far lower potential for O, which wasn't calculated."}}], "level_(+1/−1)_from_the_conduction_edge_eV": {"r²SCAN": 0.11, "HSE06": -0.13, "DD-PBE0": -0.64, "HISS": -0.46, "HSE06, relaxed": -0.16}, "that_level_with_the_lower_forms_one_hop_away_eV": {"r²SCAN": 0.37, "HSE06": 0.14, "DD-PBE0": -0.39, "HISS": -0.24, "HSE06, relaxed": 0.12}, "stable_charge_at_the_conduction_edge,_before_any_hop": {"r²SCAN": "+1", "HSE06": "−1", "DD-PBE0": "−1", "HISS": "−1", "HSE06, relaxed": "−1"}, "those_methods_agree_on_it": false, "formation_energy_of_this_site's_vacancy_with_no_H,_before_any_settling_elsewhere,_by_charge_eV": {"+2": {"r²SCAN": 5.06, "HSE06": 5.39, "DD-PBE0": 6.56, "HISS": 6.58, "HSE06, relaxed": 5.42}, "0": {"r²SCAN": 4.2, "HSE06": 4.1, "DD-PBE0": 4.27, "HISS": 4.68, "HSE06, relaxed": 4.09}}, "energy_of_filling_it_from_H₂,_for_each_H,_with_electrons_at_the_conduction_edge_eV": {"from charge 0 to +1": {"r²SCAN": 0.43, "HSE06": 0.69, "DD-PBE0": 1.15, "HISS": 0.91, "HSE06, relaxed": 0.71}, "from charge +2 to +1": {"r²SCAN": -0.43, "HSE06": -0.6, "DD-PBE0": -1.15, "HISS": -1.0, "HSE06, relaxed": -0.61}}, "notes": ["At charge 0, in r²SCAN, the highest filled level lies over the conduction edge or within 0.6 eV of it, so in a larger cell the band may take its electrons.", "At charge 0, the program warns of unconfirmed_state in r²SCAN, HSE06, DD-PBE0 and HISS.", "At charge −1, a start whose charge was trapped further off, and so doesn't count as this defect's, lay 0.1 eV lower in the search.", "At charge −1, a start in which the vacancy or its H went to another place or bonding lay 0.2 eV lower in the search.", "In HSE06 and relaxed HSE06, the other charge is the stable one after that hop."], "note_on_the_runs": "A run of rough relaxations has up to four, with the time of all and the steps of the longest.", "run_times": ["rough r²SCAN relaxations of a search, in our DFT code, 18 runs (180 atoms): 72 to 511 s each on 8 vCPUs (AMD EPYC).", "relaxations with a learned potential, and not DFT, 2 runs (180 atoms): 5 to 7 s each on one shared H100.", "rough r²SCAN relaxations of a search, in our DFT code, 19 runs (180 atoms): 179 to 1,529 s each on 4 vCPUs (AMD EPYC, Intel Xeon).", "r²SCAN relaxation and single point, in our DFT code, 3 runs (180 atoms): 233 to 1,014 s each on 8 vCPUs (AMD EPYC).", "single points in HSE06, DD-PBE0, HISS, with the search for lower states, in our DFT code, 4 runs (180 atoms): 43 to 183 s each on one H200.", "HSE06 relaxation and single point, in our DFT code, 4 runs (180 atoms): 19 to 71 s each on one H200.", "r²SCAN force constants by finite differences, in our DFT code, 3 runs (180 atoms): 256 to 287 s each on 8 vCPUs (AMD EPYC).", "the molecule O₂ in each method, in our DFT code (2 atoms): 46 s on one H200.", "the molecule H₂ in each method, in our DFT code (2 atoms): 47 s on one H200.", "rough r²SCAN relaxations of a search, in our DFT code (180 atoms): 12 s on one H200.", "r²SCAN relaxation and single point, in our DFT code (180 atoms): 14 s on one H200.", "single points in r²SCAN, HSE06, DD-PBE0, HISS, with the search for lower states, in our DFT code (180 atoms): 116 s on one H200.", "single points in HSE06, with the search for lower states, in our DFT code (180 atoms): 36 s on one H200."]}